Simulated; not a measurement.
{"reaction": "Rh(Me-amd)(cod) → Rh(cod) + Me-amd", "what": "Loss of Me-amd from (1,5-cyclooctadiene)(N,N'-dimethylacetamidinato)rhodium as a radical, in the gas", "ligands": {"Me-amd": "N,N'-dimethylacetamidinato", "cod": "1,5-cyclooctadiene"}, "about": "Each species is calculated as one uncharged molecule in vacuum, in its lowest form found, whatever its form in a real solid, liquid or vapour. Molecules are chosen to fill series, and some have never been made.", "series": ["Loss of X from Rh(cod)X as a radical, in the gas"], "method": {"program": "The DFT code, in Gaussian basis sets, with all electrons and scalar relativity (X2C).", "structures": "Shapes, conformers and spins were searched with the learned potential OrbMol-v2. The lowest few of each spin were then relaxed in PBE0-D3(BJ), which also gave the harmonic vibrations. That used x2c-TZVPPall on C and H, and the energies' basis on other atoms.", "energies": "Single points on those structures, each with a search for lower electronic states, in x2c-TZVPPall (quadruple zeta from K on) with added diffuse functions, and with no counterpoise correction. Open shells are unrestricted, and so is a singlet where that lowers it. Each species has the spin that is lowest in ωB97M-V, which is the main method. ωB97M(2) is a double hybrid. Its second-order term can fail badly for a partly filled d shell, above all in the first row.", "CCSD(T)": "On restricted Hartree–Fock orbitals, in x2c-TZVPPall, plus MP2's change on going to x2c-QZVPPall with added diffuse functions. Hf to Hg instead have cc-pwCVTZ-PP and cc-pwCVQZ-PP, with core potentials. The valence is correlated, with any shells just under it, and the rest is frozen. It isn't extrapolated to a complete basis. Where CCSD(T)'s reference wasn't Hartree–Fock's lowest determinant, both runs of MP2 kept that reference, by maximum overlap. ", "thermal_terms": "An ideal gas at 1 bar, of rigid rotors with PBE0-D3(BJ)'s unscaled harmonic vibrations. The entropy of modes under about 100 cm⁻¹ is damped by Grimme's formula. Only one conformer counts, so entropies and free energies of floppy molecules are rough. All the methods share these terms, and the spin–orbit shift.", "charges_and_bond_orders": "Intrinsic charges and spin populations come from the DFT code's own form of intrinsic atomic orbitals, and bond orders are Wiberg–Mayer indices in similar orbitals.", "spin_orbit_coupling": "Its shift is that of self-consistent two-component PBE0, in a triple-zeta basis with spin–orbit core potentials on heavy atoms. A light degenerate radical has its first-order lowering instead, and a free F, Cl or Br atom has its hydride's shift plus that lowering (an atom's from the DFT code's built-in PBE atom)."}, "check_against_measurements": "This reaction counts as unchecked, as the check had too few cases like it. On 30 measured transition metals' bond enthalpies (nearly all to F, Cl or methyl, and none of them to Zr or Hf), ωB97M-V is off by a mean of 18 kJ/mol (4.8%), and passes the marks that were set beforehand.", "check_of_the_search": "Of 139 random reactions that were searched again, with 2.5 times the effort and other random starts, 0 of 263 species and 2 of 32 saddles came out over 4 kJ/mol lower. The largest fall in a barrier was 41 kJ/mol (13%). The reaction enthalpies moved by a mean of 0.1 kJ/mol (0.04%). That leaves out 1 whose repeat hadn't ended.", "doubts": ["Some of these results are doubtful; see the notes after them."], "products_less_reactants": {"enthalpy_at_298_K_kJ_per_mol": {"ωB97M-V": 370.7, "PBE0-D3(BJ)": 362.4, "r²SCAN-D4": 369.6, "ωB97M(2)": 407.1, "CCSD(T)": 397.4}, "agreement": "The 5 values agree on its sign. They span 45 kJ/mol, or 12% of ωB97M-V's.", "its_parts_kJ_per_mol": {"ωB97M-V electronic energy": 386.2, "spin–orbit shift": -0.2, "PBE0-D3(BJ) zero-point energy": -16.1, "heating to 298 K": 0.9}, "PBE0-D3(BJ)_entropy_at_298_K_J_per_mol_K": 204, "ωB97M-V_Gibbs_energy_at_1_bar_kJ_per_mol": {"298 K": 310, "500 K": 266, "700 K": 222}, "D3(BJ)_dispersion's_part_of_PBE0's_value_kJ_per_mol": 23.2}, "the_broken_bond_in_PBE0-D3(BJ)": {"ligand": "Me-amd", "binds": "by 2 of its 2 possible donor atoms", "distances_Å": {"Rh–N": [2.07, 2.073]}, "sum_of_those_bonds'_orders": 0.82, "ligand's_intrinsic_charge_e": -0.37, "ligand's_Bader_charge_e": -0.46, "electronic_energy_to_part_the_unrelaxed_fragments_kJ_per_mol": 412, "their_relaxation_afterwards_kJ_per_mol": {"the rest": -6, "the ligand": -28}}, "ceilings_on_the_rate": {"method": "A rough ceiling, as no path was searched: the equilibrium constant, times the rate at which the two products would rejoin if every collision of hard spheres 5 Å across did so, and at most kT/h. A barrier to rejoining, a change of spin or the need to line up makes the real rate lower, perhaps by powers of ten. It's the forward rate alone, in the high-pressure limit, so a small molecule at a reactor's pressure can be far slower, and a surface far faster. The rates aren't checked against measurements, and an error of 10 kJ/mol changes one 8-fold at 300 °C. The methods share their entropies, whose error can be tenfold too, and isn't in the spread.", "200 °C": {"log10_of_the_rate_per_s": {"ωB97M-V": -20.3, "PBE0-D3(BJ)": -19.4, "r²SCAN-D4": -20.2, "ωB97M(2)": -24.3, "CCSD(T)": -23.3}, "spread_across_methods_in_powers_of_ten": 4.9, "in_ωB97M-V": {"set_by": "the products' parting", "ΔH_kJ_per_mol": 370, "log10_of_the_prefactor_of_exp(−ΔH/RT)_per_s": 20.5}}, "300 °C": {"log10_of_the_rate_per_s": {"ωB97M-V": -13.1, "PBE0-D3(BJ)": -12.4, "r²SCAN-D4": -13.0, "ωB97M(2)": -16.5, "CCSD(T)": -15.6}, "spread_across_methods_in_powers_of_ten": 4.1, "in_ωB97M-V": {"set_by": "the products' parting", "ΔH_kJ_per_mol": 369, "log10_of_the_prefactor_of_exp(−ΔH/RT)_per_s": 20.5}}, "400 °C": {"log10_of_the_rate_per_s": {"ωB97M-V": -8.1, "PBE0-D3(BJ)": -7.4, "r²SCAN-D4": -8.0, "ωB97M(2)": -10.9, "CCSD(T)": -10.2}, "spread_across_methods_in_powers_of_ten": 3.5, "in_ωB97M-V": {"set_by": "the products' parting", "ΔH_kJ_per_mol": 368, "log10_of_the_prefactor_of_exp(−ΔH/RT)_per_s": 20.5}}}, "species": [{"species": "Rh(Me-amd)(cod)", "name": "(1,5-cyclooctadiene)(N,N'-dimethylacetamidinato)rhodium", "formula": "C12H21N2Rh", "spin": "singlet", "spins_tried": ["singlet", "triplet"], "starts_relaxed": {"by the learned potential": 54, "by DFT, until clearly higher": 2}, "in_PBE0-D3(BJ)": {"bonds_to_the_centre": [{"ligand": "Me-amd", "count": 1, "binds": "by 2 of its 2 possible donor atoms", "distances_Å": {"Rh–N": [2.07, 2.073]}, "sum_of_those_bonds'_orders": 0.82, "ligand's_intrinsic_charge_e": -0.37}, {"ligand": "cod", "count": 1, "binds": "by 4 of its 4 possible donor atoms", "distances_Å": {"Rh–C": [2.092, 2.097, 2.11, 2.115]}, "sum_of_those_bonds'_orders": 2.0, "ligand's_intrinsic_charge_e": -0.23}], "angles_degrees": {"N–Rh–N": [64], "N–Rh–cod": [148]}, "centre's_charge_e": {"intrinsic": 0.6, "Bader": 0.61}, "dipole_moment_D": 1.77, "highest_filled_level_eV": -5.46, "orbital_gap_eV": 5.01, "zero_point_energy_kJ_per_mol": 825.0, "entropy_at_298_K_J_per_mol_K": 537, "strongest_harmonic_infrared_bands_[cm⁻¹,km/mol]": [[1246, 104], [1575, 226], [2984, 217], [3013, 107], [3065, 106]], "atoms_Å": "Rh 0.000 0.000 0.000; C 1.023 1.890 -2.452; N 0.781 1.590 -1.072; C 0.114 2.423 -0.282; C -0.313 3.793 -0.698; N -0.165 1.865 0.889; C -1.065 2.467 1.831; H 1.596 1.077 -2.898; H 0.104 2.009 -3.043; H 1.615 2.805 -2.575; H -0.600 4.401 0.158; H 0.490 4.295 -1.238; H -1.170 3.728 -1.374; H -1.169 1.806 2.691; H -2.072 2.642 1.428; H -0.684 3.423 2.209; C 0.775 -2.397 1.584; C 1.010 -2.866 0.143; C 0.887 -1.725 -0.842; C -0.294 -1.406 -1.521; C -1.614 -2.110 -1.340; C -1.976 -2.306 0.135; C -1.428 -1.189 0.998; C -0.201 -1.255 1.668; H 0.453 -3.236 2.215; H 1.722 -2.048 2.003; H 0.310 -3.659 -0.122; H 2.006 -3.306 0.064; H 1.820 -1.387 -1.286; H -0.194 -0.872 -2.464; H -1.623 -3.069 -1.874; H -2.381 -1.492 -1.814; H -3.062 -2.345 0.240; H -1.606 -3.267 0.498; H -2.170 -0.503 1.398; H -0.074 -0.616 2.539"}}, {"species": "Rh(cod)", "name": "(1,5-cyclooctadiene)rhodium", "formula": "C8H12Rh", "spin": "doublet", "⟨S²⟩_in_ωB97M-V": 0.755, "spins_tried": ["doublet", "quartet"], "starts_relaxed": {"by the learned potential": 46, "by DFT, until clearly higher": 3}, "in_PBE0-D3(BJ)": {"bonds_to_the_centre": [{"ligand": "cod", "count": 1, "binds": "by 4 of its 4 possible donor atoms", "distances_Å": {"Rh–C": [2.103, 2.104, 2.114, 2.114]}, "sum_of_those_bonds'_orders": 2.13, "ligand's_intrinsic_charge_e": -0.33}], "centre's_charge_e": {"intrinsic": 0.33, "Bader": 0.21}, "centre's_intrinsic_spin_population": 0.81, "dipole_moment_D": 0.4, "highest_filled_level_eV": -4.47, "orbital_gap_eV": 3.42, "zero_point_energy_kJ_per_mol": 474.7, "entropy_at_298_K_J_per_mol_K": 380, "strongest_harmonic_infrared_bands_[cm⁻¹,km/mol]": [[3010, 93], [3062, 80], [3096, 35], [3113, 35], [3131, 55]], "atoms_Å": "Rh 0.000 0.000 0.000; C 2.752 0.582 0.831; C 1.909 1.163 1.984; C 0.442 0.798 1.907; C -0.519 1.597 1.267; C -0.225 2.876 0.525; C 0.980 2.790 -0.433; C 1.177 1.416 -1.039; C 2.004 0.435 -0.469; H 3.103 -0.412 1.118; H 3.654 1.194 0.697; H 2.321 0.809 2.931; H 2.005 2.251 2.006; H 0.081 0.111 2.671; H -1.553 1.482 1.590; H -0.075 3.708 1.225; H -1.118 3.128 -0.052; H 1.893 3.085 0.087; H 0.843 3.522 -1.232; H 0.975 1.332 -2.105; H 2.393 -0.333 -1.137"}}, {"species": "Me-amd", "name": "the neutral radical of the N,N'-dimethylacetamidinato ligand", "formula": "C4H9N2", "smiles": "C[N]C(C)=NC", "spin": "doublet", "⟨S²⟩_in_ωB97M-V": 0.786}], "notes_on_the_results": {"doubts": ["ωB97M-V's reaction energy is 27 kJ/mol below CCSD(T)'s 413 (both electronic), so the main value is unsure.", "The reaction energy by ωB97M(2) lies 36 kJ/mol outside the range of ωB97M-V, PBE0-D3(BJ) and r²SCAN-D4. Either side may be wrong, as where one determinant describes a species badly.", "The DFT code warned of Me-amd in CCSD(T) (reference not lowest), so that method's value is less sure."]}, "run_times": ["search over shapes, conformers and spins, with the learned potential OrbMol-v2, 3 runs (15 to 36 atoms): 58 to 331 s each on 4 vCPUs (AMD EPYC).", "PBE0-D3(BJ) relaxations and vibrations, in the DFT code (36 atoms): 751 s on 16 vCPUs (AMD EPYC).", "single points in four functionals, with PBE0's charges and bond orders, in the DFT code (36 atoms): 574 s on 16 vCPUs (AMD EPYC).", "PBE0-D3(BJ) relaxations and vibrations, in the DFT code (21 atoms): 564 s on 8 vCPUs (AMD EPYC).", "single points in four functionals, with PBE0's charges and bond orders, in the DFT code (21 atoms): 343 s on 8 vCPUs (AMD EPYC).", "PBE0-D3(BJ) relaxations and vibrations, in the DFT code (15 atoms): 69 s on 4 vCPUs (AMD EPYC).", "single points in four functionals, with PBE0's charges and bond orders, in the DFT code (15 atoms): 68 s on 4 vCPUs (AMD EPYC).", "PBE0 single points without and with spin–orbit coupling, in the DFT code (36 atoms): 36 s on 16 vCPUs (AMD EPYC).", "CCSD(T) in a triple-zeta basis, and MP2 in a quadruple-zeta one, in the DFT code, 2 runs (21 to 36 atoms): 117 to 122 s each on one H200.", "PBE0 single points without and with spin–orbit coupling, in the DFT code (21 atoms): 114 s on 8 vCPUs (AMD EPYC).", "PBE0 single points without and with spin–orbit coupling, in the DFT code (15 atoms): 29 s on 4 vCPUs (AMD EPYC).", "CCSD(T) in a triple-zeta basis, and MP2 in a quadruple-zeta one, in the DFT code, 2 runs (15 atoms): 464 to 522 s each on 16 vCPUs (AMD EPYC).", "PBE0-D3(BJ) single points of the two unrelaxed fragments, in the DFT code (21 atoms): 10 s on 16 vCPUs (AMD EPYC)."]}